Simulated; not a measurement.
{"step": "AlH(CH3)2* → Al(CH3)2* + H*", "covered_by": "CH2CHCH2*, 3 in the cell, or 2.9 a nm²", "face": "IrAl(110)", "about": "Part of a network of reactions for the thermal atomic layer deposition of IrAl on itself. The slab was cut from the crystal at rev-vdW-DF2's lattice (a = 3.006 Å), and is 6.5 Å thick, with its lowest 50% of atoms held and Al and Ir outermost. In rev-vdW-DF2 it had the lowest surface energy, by only 1 to 3%, of 8 endings of 5 low-index faces that aren't polar, each in its smallest cell, at chemical potentials midway between those of the film's equilibria with its two neighbouring solids. In rev-vdW-DF2's tests of this slab with Cl, CO and an adatom, a finer k-mesh than the energies' moved an energy of adsorption by up to 0.04 eV (2.2%), a wider cell (where the site was the same) by 0.02 eV (1.0%), and more held layers by 0.08 eV (4.1%), where the percentages are of those energies' mean size.", "method": "Plane-wave PAW DFT in our DFT code. rev-vdW-DF2 made the structures and vibrations, from starts that learned potentials proposed, and r²SCAN+rVV10, optB88-vdW and RPBE are single points on those structures. optB88-vdW is close kin to rev-vdW-DF2, so their agreement shows little. RPBE has no dispersion, so it binds large fragments too weakly, to the slab and to each other. A star marks what is adsorbed. Energies are electronic, with no zero-point energy unless they say so. PET-MAD ran with D3 dispersion. The slab is Al32Ir32, with its lowest 32 atoms held, in a cell of 1.02 nm² by 25 Å, with a dipole correction. Its k-mesh is 2×2 shifted for structures and 3×3 for energies, which are extrapolated from a Gaussian smearing of 0.2 eV. Each energy had a search for lower electronic states. rev-vdW-DF2's also tested for a magnet, and the other methods have spin only where it found one. In a bond or a structure the slab's atoms are marked (s) and the layer's (l), and z is from the slab's highest atom under the layer alone. Atoms count as bonded within 1.22 times the sum of their covalent radii plus 0.1 Å, and hollows of different stacking aren't told apart. Wavenumbers are with the slab held still, so by the reduced mass the stretch of a bond to one of its atoms is too low, by up to about half where that atom is much the lighter. The layer is held still too, so the stretch of a heavy atom's bond to one of its light atoms can be several times too low. The layer's copies are spectators, and whatever the equation names is added to them. Every structure has that same count, which stay whole on the slab but are arranged anew, and its energy is taken against the layer alone, as its own search arranged it, which needn't be the lowest way. What is added can squeeze the spectators into the rest of a small cell, which can cost more than on a wide face at this coverage. Only a metal atom that is added, bare or in a complex, may bond to spectators, and not if one of its ligands is their like. Any other bond to one counts as another species, and so as another step. Whether such a layer would form, or last at a process's temperature, isn't tested here. Each reactant and product is at its lowest found, in a cell of its own with the whole layer. But AlH(CH3)2* was sought by landing the free molecule, so a lower form may lie behind a barrier. A path may pass through such a form, and the values still count from the given one.", "the_layer_alone_in_rev-vdW-DF2": {"copies_by_their_bonds": {"C to 1 Ir (×3)": 3}}, "search": "The learned potential PET-MAD began 18 scans and 40 guesses with the bonds half made, tried tops in 64 further arrangements of the spectators, and refined the lowest. A further search put DFT's top on the clean face among the spectators. DFT tried only the lowest few paths, and a lower one may exist. Moves between sites, of the spectators too, are taken to be faster than the step.", "known_errors": ["Against 15 barriers of small molecules on Ru, Rh, Ir and NiAl, derived from measurements (three are those of functionals that match molecular beams, one of them RPBE), the mean absolute error was 0.41 eV (46% of the mean size) in rev-vdW-DF2, 0.50 (55%) in r²SCAN+rVV10, 0.35 (39%) in optB88-vdW and 0.16 (18%) in RPBE. On average rev-vdW-DF2 put the 7 from the gas 0.56 eV (77%) too low, the 5 splittings on the surface 0.29 eV (31%) too low and the 3 recombinations 0.28 eV (22%) too high. In rev-vdW-DF2, 29 differences between them of over 0.2 eV (0.87 on average) were 58% off, and 86% had the right sign. So rev-vdW-DF2 missed our pass mark (0.2 eV and 25%, with differences under 50% off and 85% right in sign). RPBE met it. Trends between faces are barely tested. No measured case had a halogen, a precursor or a large ligand, or was on Mo or a silicide.", "In all 26 whole reactions that were checked against tabulated enthalpies (of metal halides, carbonyls and RuO₄), all four methods put the way from the gaseous precursor to the film too far uphill, by a mean 1.6 to 1.9 eV a molecule (47% to 57% of the mean size). Their spread doesn't show this error, and how it's shared among the steps is unknown.", "That check is of clean faces. Among spectators only two values were checked, water's binding among O on Ru and CO's barrier to burning among O on Rh (with 0.44 of a layer, against the measured 0.5), and the mean absolute error was 0.18 eV (20% of the mean size) in rev-vdW-DF2, 0.33 (37%) in r²SCAN+rVV10, 0.18 (21%) in optB88-vdW and 0.27 (30%) in RPBE. These are too few for a pass.", "A lower arrangement may exist. A fragment that is no step's reactant has seldom had such a start.", "Of 161 random states and tops on covered faces, a search twice as long from another seed found one lower by over 0.1 eV for 29 (18%), by 1.12 eV at most, and only a higher one for 25. It found one for 1 of the 2 that had none.", "In 14 random cases with no spin in the narrower cells, VASP's r²SCAN+rVV10 gave the saddles' heights over their two ends within 0.008 eV of this program's on average (1.0% of their mean size), and 0.04 eV at worst."], "outcome": "The top is a saddle that was converged on DFT's forces, with a negative curvature along its mode. DFT relaxations from its two sides gave the structures before and after it. Those could stop at 0.05 eV/Å, so either may be a shelf and no true minimum. The Al–H distance is already 2.04 Å in the minimum before this saddle, which is past what counts as a bond. ", "top_above_the_reactants_eV": {"covered": {"r²SCAN+rVV10": 1.28, "optB88-vdW": 1.21, "RPBE": 1.35}, "clean": {"rev-vdW-DF2": 0.31, "r²SCAN+rVV10": 0.34, "optB88-vdW": 0.33, "RPBE": 0.31}}, "top_above_the_free_molecule_eV": {"covered": {"r²SCAN+rVV10": -2.02, "optB88-vdW": -1.6, "RPBE": -0.34, "signs": "agree"}, "clean": {"rev-vdW-DF2": -2.55, "r²SCAN+rVV10": -2.89, "optB88-vdW": -2.45, "RPBE": -1.82}}, "top_above_the_products_eV": {"covered": {"r²SCAN+rVV10": 1.35, "optB88-vdW": 1.27, "RPBE": 1.42}, "clean": {"rev-vdW-DF2": 0.34, "r²SCAN+rVV10": 0.45, "optB88-vdW": 0.27, "RPBE": 0.25}}, "reaction_energy_eV": {"covered": {"rev-vdW-DF2": -0.07, "r²SCAN+rVV10": -0.07, "optB88-vdW": -0.07, "RPBE": -0.06, "range": "0.01 eV, of values near zero (0.00 eV without RPBE)", "signs": "agree"}, "clean": {"rev-vdW-DF2": -0.04, "r²SCAN+rVV10": -0.11, "optB88-vdW": 0.06, "RPBE": 0.06}}, "rise_of_the_top_from_the_clean_face_eV": {"r²SCAN+rVV10": 0.86, "optB88-vdW": 0.85, "RPBE": 1.48, "signs": "agree"}, "entrance": "PET-MAD pressed the molecule through the layer onto the slab and lifted it off in several ways, and DFT relaxed only the highest point of the lowest one or two, with the height of its centre held and springs that keep its bonds from stretching far, which can raise it. A point whose layer then moved by over 0.8 Å is passed over, so the easiest way in may be lower. It lay 3.4 Å from the slab, and at -0.40 eV against the free molecule in rev-vdW-DF2. So no clear barrier over the gas was seen, but the potential may hide one further in. The layer moved by up to 0.4 Å in that relaxation, so a point further in may lie higher.", "rates": {"about": "By transition-state theory, at kT/h over the highest in free energy of the top and the two sides, with no tunnelling, diffusion or count of equivalent paths. Where two fragments meet, a constant is per site, and is to be multiplied by both coverages. The adsorbate's atoms vibrate harmonically on a rigid slab, with imaginary modes and those under 50 cm⁻¹ raised to that, which understates the entropy of what is loosely bound. They leave out the layer's own vibrations and the entropy of its arrangements.", "°C": [200, 300, 400], "forward": {"rev-vdW-DF2_zero_point_change_to_the_top_eV": -0.07, "rev-vdW-DF2_prefactor_over_the_top_at_300_°C_per_s": "1.2e+13", "log10_rate_constant_per_s": {"rev-vdW-DF2": [0.7, 2.9, 4.5], "r²SCAN+rVV10": [0.1, 2.4, 4.0], "optB88-vdW": [0.9, 3.1, 4.6], "RPBE": [-0.7, 1.8, 3.5], "range": [1.6, 1.1], "range_without_RPBE": [0.8, 0.7, 0.6]}}, "backward": {"rev-vdW-DF2_zero_point_change_to_the_top_eV": -0.05, "rev-vdW-DF2_prefactor_over_the_top_at_300_°C_per_s": "9.1e+12", "log10_rate_constant_per_s": {"rev-vdW-DF2": [-0.4, 2.0, 3.6], "r²SCAN+rVV10": [-1.0, 1.5, 3.2], "optB88-vdW": [-0.1, 2.2, 3.8], "RPBE": [-1.6, 0.9, 2.8], "range": [1.5, 1.0], "range_without_RPBE": [0.9, 0.7, 0.6]}}, "from_the_gas": {"about": "Of an ideal gas that is trapped at every collision, and then either leaves or takes this step, on 15 sites a nm². It assumes a free way to where the path begins, which may be a ready hole in the layer, so the real chance may be orders of magnitude lower.", "collisions_per_site_and_s_at_10_Pa": [11000.0, 9600.0, 8900.0], "log10_chance_per_collision_if_the_way_in_is_free": {"rev-vdW-DF2": [0.0, 0.0, 0.0], "r²SCAN+rVV10": [0.0, 0.0, 0.0], "optB88-vdW": [0.0, 0.0, 0.0], "RPBE": [-1.9, -2.3, -2.7], "range": [1.9, 2.3, 2.7], "range_without_RPBE": [0.0, 0.0, 0.0]}}}, "in_rev-vdW-DF2": {"apart": {"AlH(CH3)2*": "Al to 2 Al and 2 Ir; H to 1 Ir", "Al(CH3)2*": "Al to 2 Al and 2 Ir", "H*": "H to 1 Ir"}, "along_the_path": {"before": {"eV_against_the_top_on_the_structures_mesh": -1.21, "parting_Al1–H10_Å": 2.04, "bonded": "Al to 2 Al and 2 Ir; H to 1 Ir"}, "top": {"eV_against_the_top_on_the_structures_mesh": 0.0, "parting_Al1–H10_Å": 3.57, "bonded": "Al to 2 Al and 2 Ir; H to 1 Ir"}, "after": {"eV_against_the_top_on_the_structures_mesh": -0.28, "parting_Al1–H10_Å": 4.55, "bonded": "Al to 2 Al and 2 Ir; H to 1 Ir"}}, "at_the_top": {"bonds_to_the_slab_Å": {"Al1–Ir(s)": [2.57, 2.67], "Al1–Al(s)": [2.98, 2.99], "H10–Ir(s)": [1.73]}, "own_bonds_Å": {"Al1–C2": 1.99, "Al1–C6": 1.99}, "bader_charge_e": 0.37, "bader_charges_e": {"Al1": 2.12, "C2": -0.69, "C6": -0.68}, "work_function_eV": {"the_layer_alone": 3.97, "with_it": 4.36}, "wavenumbers_cm-1": "513i 86 98 113 136 140 161 184 227 241 521 527 546 568 590 620 693 1148 1158 1386 1390 1396 1406 1524 2898 2902 2959 2963 3023 3033", "to_the_nearest_spectators_Å": ["H9–H(l) 1.88", "H4–H(l) 1.89", "Al1–H(l) 3.62"], "structure_Å": "Al1 0.00 0.00 2.02; C2 1.25 -0.91 3.28; H3 1.69 -0.13 3.92; H4 2.08 -1.49 2.86; H5 0.69 -1.59 3.96; C6 -1.24 1.01 3.22; H7 -0.61 1.70 3.82; H8 -1.75 0.35 3.93; H9 -2.00 1.63 2.72; H10 -1.58 -3.04 1.02; Al(s) -1.82 1.15 -0.05; Al(s) 1.69 -1.32 -0.06; Ir(s) 0.76 1.08 -0.18; Ir(s) -0.92 -1.28 -0.14; Ir(s) -2.59 -3.69 -0.21; H(l) -3.84 1.93 2.53; H(l) 2.98 -3.13 2.57; H(l) 2.87 2.17 2.36"}}, "notes": ["On the clean face, the Al–H distance is already 2.11 Å in the minimum before the saddle, which is past what counts as a bond. "], "doubts": ["Some of these results are doubtful; see the notes after them."], "notes_on_the_results": {"doubts": ["AlH(CH3)2* on the clean face is 0.72 eV higher in rev-vdW-DF2 in the lowest pose found with no bond past the usual limit.", "On PET-MAD 61 of 112 starts of AlH(CH3)2* on the clean face broke up, so it may split as it lands. Its state is only the lowest that stayed whole."]}, "run_times": ["a search for a fragment's layers with the learned potential PET-MAD (144 atoms): 3,051 s on 16 vCPUs (AMD EPYC).", "anneals by molecular dynamics, and relaxations with a learned potential, and not DFT (88 atoms): 95 s on one shared H100.", "relaxations with a learned potential, and not DFT (88 atoms): 2 s on one shared H100.", "rev-vdW-DF2 relaxation of a slab in our DFT code, 5 runs (88 atoms): 91 to 232 s each on 16 vCPUs (AMD EPYC).", "rev-vdW-DF2 single point on a slab in our DFT code, with a search for lower electronic states, 3 runs (88 to 98 atoms): 20 to 486 s each on 16 vCPUs (AMD EPYC, Intel Xeon).", "a search for a fragment's poses with the learned potential PET-MAD (74 atoms): 542 s on 16 vCPUs (AMD EPYC).", "a search for a step's saddles with the learned potential PET-MAD, 3 runs (74 to 98 atoms): 994 to 2,862 s each on 16 vCPUs (AMD EPYC, Intel Xeon).", "a search for a fragment's poses among spectators with the learned potential PET-MAD (98 atoms): 1,027 s on 16 vCPUs (Intel Xeon).", "rev-vdW-DF2 search for a saddle and its ends in our DFT code, with the learned potential PET-MAD choosing the steps, 4 runs (98 atoms): 168 to 3,112 s each on 16 vCPUs (AMD EPYC, Intel Xeon).", "r²SCAN+rVV10 single point on a slab in our DFT code, with a search for lower electronic states, 2 runs (88 to 98 atoms): 115 to 162 s each on 16 vCPUs (AMD EPYC).", "optB88-vdW single point on a slab in our DFT code, with a search for lower electronic states, 2 runs (88 to 98 atoms): 61 to 67 s each on 16 vCPUs (AMD EPYC).", "RPBE single point on a slab in our DFT code, with a search for lower electronic states, 2 runs (88 to 98 atoms): 37 to 39 s each on 16 vCPUs (AMD EPYC).", "rev-vdW-DF2 force constants of an adsorbate by finite differences in our DFT code, 2 runs (98 atoms): 303 to 444 s each on 16 vCPUs (AMD EPYC, Intel Xeon)."]}